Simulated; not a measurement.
{"formula": "Pb2(SeO4)F2", "space_group": "C2/c", "property": "Raman spectrum", "method": {"name": "harmonic modes at Γ, from force constants, Born charges and Raman tensors by perturbation theory in r²SCAN, with Placzek's formula for a powder's areas at 532 nm and 300 K, off resonance", "program": "The DFT code, with our own scripts for the modes, their symmetries and their areas", "known_error": "In our tests on 40 insulators, half of 110 measured Raman lines were met within 1.4%, and nine in ten within 7%; the line of largest area was the one that is measured strongest in 8 of 10 crystals (whose spectra we took from memory), and no efficiency was set against a measured one."}, "notes": ["Strongest means of largest area. Widths aren't calculated, and a narrow line may stand taller.", "Only a few kinds of bond are examined in naming a mode's motion, so it may also stretch others.", "The vibrations are calculated without spin–orbit coupling, which can shift them with such heavy atoms.", "The remaining notes are on the crystal's structure and ground state.", "The gap in r²SCAN is typically 20 to 30% too narrow, by our tests.", "With spin–orbit coupling a gap in r²SCAN is usually too narrow, so it needn't be nearer the real one than the gap without."], "values": {"lines_allowed_by_symmetry": 27, "strongest_line_cm-1": 839, "strongest_line_percent_of_area": 25, "strongest_line_efficiency_1e-9_per_cm_per_sr": 230, "total_efficiency_1e-9_per_cm_per_sr": 910, "lines": [{"frequency_cm-1": 48, "symmetry": "Ag", "area_percent_of_strongest": null, "kinetic_energy_and_motion": "Pb 99%"}, {"frequency_cm-1": 50, "symmetry": "Bg", "area_percent_of_strongest": 1, "kinetic_energy_and_motion": "Pb 81%"}, {"frequency_cm-1": 62, "symmetry": "Bg", "area_percent_of_strongest": 1, "kinetic_energy_and_motion": "Pb 88%"}, {"frequency_cm-1": 63, "symmetry": "Ag", "area_percent_of_strongest": 10, "kinetic_energy_and_motion": "Pb 99%"}, {"frequency_cm-1": 81, "symmetry": "Bg", "area_percent_of_strongest": 20, "kinetic_energy_and_motion": "F 36%, Pb 29%, O 20%"}, {"frequency_cm-1": 86, "symmetry": "Bg", "area_percent_of_strongest": 14, "kinetic_energy_and_motion": "Se 48%, O 38%; shifts SeO₄ groups"}, {"frequency_cm-1": 96, "symmetry": "Ag", "area_percent_of_strongest": 11, "kinetic_energy_and_motion": "Pb 42%, O 27%, Se 27%"}, {"frequency_cm-1": 103, "symmetry": "Bg", "area_percent_of_strongest": 4, "kinetic_energy_and_motion": "Pb 82%"}, {"frequency_cm-1": 120, "symmetry": "Ag", "area_percent_of_strongest": 6, "kinetic_energy_and_motion": "O 42%, F 34%, Pb 23%"}, {"frequency_cm-1": 126, "symmetry": "Ag", "area_percent_of_strongest": 18, "kinetic_energy_and_motion": "F 31%, Pb 30%, Se 20%"}, {"frequency_cm-1": 129, "symmetry": "Bg", "area_percent_of_strongest": 4, "kinetic_energy_and_motion": "O 58%, Se 17%, F 16%"}, {"frequency_cm-1": 155, "symmetry": "Ag", "area_percent_of_strongest": 7, "kinetic_energy_and_motion": "F 57%, O 34%"}, {"frequency_cm-1": 168, "symmetry": "Bg", "area_percent_of_strongest": 3, "kinetic_energy_and_motion": "O 58%, F 31%"}, {"frequency_cm-1": 201, "symmetry": "Bg", "area_percent_of_strongest": 2, "kinetic_energy_and_motion": "O 76%, F 21%; turns SeO₄ groups"}, {"frequency_cm-1": 218, "symmetry": "Ag", "area_percent_of_strongest": 4, "kinetic_energy_and_motion": "F 84%, O 15%"}, {"frequency_cm-1": 226, "symmetry": "Bg", "area_percent_of_strongest": 3, "kinetic_energy_and_motion": "F 94%"}, {"frequency_cm-1": 247, "symmetry": "Ag", "area_percent_of_strongest": 4, "kinetic_energy_and_motion": "F 87%"}, {"frequency_cm-1": 268, "symmetry": "Bg", "area_percent_of_strongest": 2, "kinetic_energy_and_motion": "F 85%"}, {"frequency_cm-1": 348, "symmetry": "Ag", "area_percent_of_strongest": 7, "kinetic_energy_and_motion": "O 95%; bends SeO₄ groups"}, {"frequency_cm-1": 354, "symmetry": "Ag", "area_percent_of_strongest": 32, "kinetic_energy_and_motion": "O 97%; bends SeO₄ groups"}, {"frequency_cm-1": 378, "symmetry": "Ag", "area_percent_of_strongest": 7, "kinetic_energy_and_motion": "O 78%, Se 22%; bends SeO₄ groups"}, {"frequency_cm-1": 421, "symmetry": "Bg", "area_percent_of_strongest": 20, "kinetic_energy_and_motion": "O 80%, Se 19%; bends SeO₄ groups"}, {"frequency_cm-1": 428, "symmetry": "Bg", "area_percent_of_strongest": 15, "kinetic_energy_and_motion": "O 81%, Se 17%; bends SeO₄ groups"}, {"frequency_cm-1": 813, "symmetry": "Ag", "area_percent_of_strongest": 43, "kinetic_energy_and_motion": "O 88%; stretches Se–O"}, {"frequency_cm-1": 833, "symmetry": "Bg", "area_percent_of_strongest": 32, "kinetic_energy_and_motion": "O 77%, Se 22%; stretches Se–O antisymmetrically"}, {"frequency_cm-1": 839, "symmetry": "Ag", "area_percent_of_strongest": 100, "kinetic_energy_and_motion": "O 92%; stretches Se–O"}, {"frequency_cm-1": 853, "symmetry": "Bg", "area_percent_of_strongest": 29, "kinetic_energy_and_motion": "O 77%, Se 23%; stretches Se–O antisymmetrically"}], "optical_modes_by_where_symmetry_allows_them": {"Raman": "13Ag + 14Bg", "infrared": "12Au + 12Bu"}, "mean_electronic_permittivity": 3.76}, "structure": {"cell": {"a": 14.172, "b": 4.613, "c": 8.825, "beta": 108.74}, "sites": [["Pb", "8f", 0.1606, 0.0108, 0.0781], ["Se", "4e", 0, 0.4592, 0.25], ["O", "8f", 0.0072, 0.2448, 0.4043], ["O", "8f", 0.1016, 0.3431, 0.7922], ["F", "8f", 0.2472, 0.4508, 0.6198]], "relaxed_in": "r²SCAN", "starting_structure": "a calculated one from the Open Quantum Materials Database"}, "ground_state": {"method": "r²SCAN", "program": "dft", "energy_above_hull_meV_per_atom": 0, "magnetic_order": "none"}, "notes_on_the_results": {"notes": ["Its lines under 50 cm⁻¹ aren't counted among the strongest, in the shares or in the efficiencies. They lie close to the laser's own line, and their areas go nearly as the inverse square of an unsure frequency. As calculated, and in percent of the strongest line above 50 cm⁻¹, the area is 9 at 48 cm⁻¹.", "In the vibration at 839 cm⁻¹, with the largest move of an atom taken as 0.1 Å, the first-order changes of length include +0.01 to +0.11 Å for Se–O (1.64 to 1.66 Å long).", "For the three strongest lines above 50 cm⁻¹, the sites with at least 15% of the kinetic energy are: O2 (89%) in the Ag line at 839 cm⁻¹; O1 (87%) in the Ag line at 813 cm⁻¹; O1 (57%) and O2 (40%) in the Ag line at 354 cm⁻¹. An element's sites are numbered in the structure's order.", "A separate calculation of its harmonic spectrum, by frozen waves, found no imaginary mode at its own wavevectors."]}, "run_times": {"this_property": ["r²SCAN DFPT Γ-point phonons, permittivity and Born charges with their ground state (18 atoms, 36 k-points, further k-points of its own for the field's response): 34 s on 16 vCPUs (AMD EPYC).", "r²SCAN DFPT Raman tensors and χ⁽²⁾ with their ground state (18 atoms, 32 k-points, 75-point k-mesh for the density and further k-points of its own for the field's response): 3.0 min on 16 vCPUs (Intel Xeon).", "Together these used 57 vCPU-minutes."]}}